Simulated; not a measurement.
{"formula": "GaS", "space_group": "R-3m", "property": "electric field gradients and quadrupole couplings", "method": {"name": "r²SCAN+rVV10", "program": "dft", "known_error": "In our tests on 74 crystals, 83 quadrupole couplings of various elements lay typically 10% from the measured ones, and within 25% four times in five, though small ones can be far off."}, "notes": ["The gradients are for atoms at rest. Vzz is the tensor's principal value of largest size. A coupling is the size of eQVzz/h, for the isotope's tabulated quadrupole moment Q (Stone, IAEA, INDC(NDS)-0833, 2021).", "The remaining notes are on the crystal's structure and ground state.", "A real form can lie above another if it is made at high pressure or temperature. DFT can also misrank two forms, as r²SCAN puts rutile above anatase, and hcp Co above bcc.", "The gap in r²SCAN+rVV10 is typically 20 to 30% too narrow, by our tests."], "structure": {"cell": {"a": 3.588, "c": 23.256}, "sites": [["Ga", "6c", 0, 0, 0.0523], ["S", "6c", 0, 0, 0.2351]], "relaxed_in": "r²SCAN+rVV10", "starting_structure": "a calculated one from the Materials Project"}, "values": {"sites": {"Ga": {"Vzz_1e21_V_per_m2": -8.57, "asymmetry": 0.0, "Vzz_axis": "along c (towards a neighbouring Ga)", "isotope": "69Ga", "quadrupole_coupling_size_MHz": 35.4, "highest_NQR_line_MHz": 17.7}, "S": {"Vzz_1e21_V_per_m2": -6.05, "asymmetry": 0.0, "isotope": "33S", "quadrupole_coupling_size_MHz": 10.2, "highest_NQR_line_MHz": 5.08}}}, "ground_state": {"method": "r²SCAN+rVV10", "program": "dft", "energy_above_hull_meV_per_atom": 6, "magnetic_order": "none"}, "notes_on_the_results": {"notes": ["By Löwdin's projections, Ga's p orbital along the axis of Vzz holds 0.74 electrons, and the two across it 0.51 each on average. These counts move charge from anions to cations, so they compare only between sites with like neighbours, and to about 0.03 electron. They can explain a change of tens of percent in a gradient, but no smaller one.", "The remaining notes are on the crystal's structure and ground state.", "The crystal lies 6 meV per atom above another structure of this formula, a measured one (COD 9008966) in space group P6_3/mmc."]}, "run_times": {"this_property": ["r²SCAN+rVV10 single point with electric field gradients (4 atoms, 512 k-points): 8 s on 4 vCPUs (AMD EPYC).", "r²SCAN+rVV10 single point (4 atoms, 512 k-points): 8 s on 4 vCPUs (AMD EPYC).", "Together these used 64 vCPU-seconds."]}}